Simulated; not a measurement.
{"formula": "Cu2HgGeSe2S2", "space_group": "Fmm2", "property": "electric field gradients and quadrupole couplings", "method": {"name": "r²SCAN", "program": "dft", "known_error": "These runs use's own PAW data, which differ from the ground state's."}, "notes": ["The gradients are for atoms at rest. Vzz is the tensor's principal value of largest size. A coupling is the size of eQVzz/h, for the isotope's tabulated quadrupole moment Q (Stone, IAEA, INDC(NDS)-0833, 2021).", "Spin–orbit coupling is left out, which can move the gradients at and beside Hg. In our tests it moved some heavy elements' by next to nothing, and Bi's in Bi₂Se₃ by over half.", "We haven't compared a gradient at Hg with measurement, so the known error doesn't cover it.", "The remaining notes are on the crystal's structure and ground state.", "The ground state's two gaps alone don't show whether spin–orbit coupling has inverted the bands.", "r²SCAN puts Cu's and Ag's filled d levels too high, so such a compound's gap is typically 0.6 to 1.1 eV too narrow, and can close."], "caution": "Some of these results are doubtful; see the notes after them.", "values": {"sites": {"Cu": {"Vzz_1e21_V_per_m2": 1.97, "asymmetry": 0.2, "isotope": "63Cu", "quadrupole_coupling_size_MHz": 10.5, "highest_NQR_line_MHz": 5.27}, "Hg": {"Vzz_1e21_V_per_m2": 10.2, "asymmetry": 0.84, "Vzz_axis": "along c", "isotope": "201Hg", "quadrupole_coupling_size_MHz": 95.2, "highest_NQR_line_MHz": 52.9}, "Ge": {"Vzz_1e21_V_per_m2": -1.0, "asymmetry": 0.32, "isotope": "73Ge", "quadrupole_coupling_size_MHz": 4.75, "highest_NQR_line_MHz": 0.785}, "Se": {"Vzz_1e21_V_per_m2": 25.7, "asymmetry": 0.82}, "S": {"Vzz_1e21_V_per_m2": 11.4, "asymmetry": 0.23, "isotope": "33S", "quadrupole_coupling_size_MHz": 19.1, "highest_NQR_line_MHz": 9.63}}}, "structure": {"cell": {"a": 7.966, "b": 8.006, "c": 10.794}, "sites": [["Cu", "8b", 0.25, 0.25, 0], ["Hg", "4a", 0, 0, 0.2334], ["Ge", "4a", 0, 0, 0.7306], ["Se", "8c", 0, 0.2288, 0.8725], ["S", "8d", 0.2246, 0, 0.6008]], "relaxed_in": "r²SCAN", "starting_structure": "a calculated one from the Open Quantum Materials Database"}, "ground_state": {"method": "r²SCAN", "program": "dft", "energy_above_hull_meV_per_atom": 23, "magnetic_order": "none"}, "notes_on_the_results": {"notes": ["Where the asymmetry is near 1, Vzz's sign and axis say little."]}, "run_times": {"this_property": ["r²SCAN single point with electric field gradients (8 atoms, 245 k-points): 42 s on 4 vCPUs (Intel Xeon)."]}}